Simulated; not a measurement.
{"formula": "VB3", "space_group": "R-3m", "property": "surface energy and work function", "of": {"face": "(0 0 0 1)", "termination": "B, with B at 0.69 Å and V at 2.14 Å beneath it as cut"}, "method": {"name": "r²SCAN on a slab", "program": "dft", "known_error": "In our r²SCAN tests, work functions were 0.2 eV too low on average and up to 0.7 (37 faces of 16 crystals), and five elements' mean surface energies within 21% of measurement; compounds' are untested."}, "notes": ["The surface stress is rough: in our test on one face of a metal, it went from 0.8 to 1.9 N/m with the mesh and the thickness.", "The cut breaks 67.0 B–B (1.72 to 1.98 Å) bonds per nm², for the two new faces together.", "The slab is bare and stoichiometric. A learned potential (PET-OMat) chose its cut and starting positions, from which r²SCAN relaxed it. A reconstruction may have been missed, and no other thickness was tried."], "caution": "The crystal's structure or ground state is in some doubt; see the notes after the results.", "structure": {"cell": {"a": 2.934, "c": 24.955}, "sites": [["V", "6c", 0, 0, 0.0603], ["B", "6c", 0, 0, 0.1461], ["B", "6c", 0, 0, 0.215], ["B", "6c", 0, 0, 0.334]], "relaxed_in": "r²SCAN", "starting_structure": "a calculated one from the Open Quantum Materials Database", "slab": {"atoms": 16, "thickness_A": 16.6, "surface_cell": {"a": 2.93, "b": 2.93, "gamma": 120.0}}}, "values": {"surface_energy_J_per_m2": 4.05, "work_function_eV": 5.46, "tensile_surface_stress_averaged_over_directions_N_per_m": 0.5, "outer_atoms_move_out_from_slab_middle_A": {"B": -0.16}}, "ground_state": {"method": "r²SCAN", "program": "dft", "energy_above_hull_meV_per_atom": 51, "magnetic_order": "none"}, "notes_on_the_results": {"notes": ["The remaining notes are on the crystal's structure and ground state.", "Another structure of this formula, one from OQMD in space group C2/m, lies 16 meV per atom below the crystal."]}, "run_times": {"this_property": ["The learned potential PET-OMat, first guess at the structure, which DFT may not use (8 atoms): 14 s on 4 vCPUs (AMD EPYC).", "The learned potential PET-OMat, screening and relaxations of candidate slabs, 3 runs (at most 112 atoms): from 46 s (1 face) to 4.9 min (13 faces) on 16 vCPUs (AMD EPYC), summing to 7.0 min.", "r²SCAN relaxation in a fixed cell, 3 runs (cell with vacuum): from 6 s (16 atoms, 169 k-points, 7 steps) to 46 s (40 atoms, 65 k-points, 6 steps) on 16 vCPUs (AMD EPYC), summing to 76 s.", "r²SCAN single point, 4 runs: from 12 s (8 atoms, 3,724 k-points) to 41 s (40 atoms, 133 k-points, cell with vacuum) on 16 vCPUs (AMD EPYC), summing to 1.8 min.", "r²SCAN single point, 2 runs: 24 s (8 atoms, 2,888 k-points) and 25 s (16 atoms, 361 k-points, cell with vacuum) on 4 vCPUs.", "Together these used 2.7 vCPU-hours.", "These runs were for 3 cuts of its faces together."]}}